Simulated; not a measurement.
{"formula": "SrFe2AsP", "space_group": "I4mm", "property": "magnetic moments under pressure", "method": {"name": "r²SCAN, from cells of slightly less and more volume with the shape and atoms relaxed, at 0 K", "program": "dft", "known_error": "In our tests of r²SCAN on three strongly magnetic metals, the net moment's fall with pressure was within 12% of the measured one in two of them, but three times too small in YFe₂, and in 29 crystals whose d ln m/d ln V was 1 or more, another meta-GGA found no magnetic order in half, and typically differed by a factor of two in the rest."}, "notes": ["The remaining notes are on the crystal's structure and ground state.", "r²SCAN puts the magnetic metals Cr, Fe and Co too low in energy beside many of their compounds, so one that has been made can seem unstable, most of all where that element is among its competing phases.", "In square sheets of Fe in tetrahedra, r²SCAN gives moments that are too large, and often a gap. Real crystals with such sheets are mostly metals, with smaller moments or, as in FeSe and LiFeAs, no magnetic order.", "r²SCAN can give a metal moments that are too large, or that the real one lacks, and can choose the wrong order."], "caution": "The crystal's structure or ground state is in some doubt; see the notes after the results.", "values": {"log_moment_slope_with_log_volume": 0.73, "hydrostatic_bulk_modulus_GPa": 61.6}, "structure": {"cell": {"a": 3.911, "c": 12.34}, "sites": [["Sr", "2a", 0, 0, 0], ["Fe", "4b", 0, 0.5, 0.2411], ["As", "2a", 0, 0, 0.3568], ["P", "2a", 0, 0, 0.6414]], "relaxed_in": "r²SCAN", "starting_structure": "a calculated one from the Materials Project"}, "ground_state": {"method": "r²SCAN", "program": "dft", "energy_above_hull_meV_per_atom": 5, "magnetic_order": "antiferromagnetic"}, "notes_on_the_results": {"notes": ["With 2% less and more volume (steps of 0.02 in ln V), and the shape and atoms relaxed, in the same magnetic order, the pressure changes by +1.27 and −1.19 GPa, which is a bulk modulus of 61.6 GPa. Each 1% of volume changes a by 0.26% and c by 0.48%.", "The integral of the spin density's size, which is 1.22 μB per atom, changes by −1.51% when squeezed and by +1.40% when stretched, so d ln m/d ln V is 0.73.", "The remaining notes are on the crystal's structure and ground state.", "In its magnetic order, a distortion strains the crystal by up to 1.9%, which is averaged out in the structure that is given."]}, "run_times": {"this_property": ["r²SCAN relaxation in a fixed cell, 6 runs (10 atoms, 504 k-points, spin-polarised): from 20 s (1 step) to 29 s (3 steps) on 16 vCPUs (AMD EPYC), summing to 2.5 min."]}}